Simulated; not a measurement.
{"formula": "MgMn3O(PO4)3", "space_group": "P2_1/m", "property": "band gap and magnetic moments under pressure", "method": {"name": "r²SCAN+U (U = 1.7 eV on Mn), from cells of slightly less and more volume with the shape and atoms relaxed, at 0 K", "program": "dft", "known_error": "In our tests of r²SCAN on nine mostly stiff crystals without moments, the gap's dE/d ln V was on average 1.0 eV from the measured one and its dE/dP 7 meV per GPa, though a soft crystal's error per GPa can be many times that, and those tests say nothing of a magnet's slopes."}, "notes": ["The remaining notes are on the crystal's structure and ground state.", "In our tests on oxides, the gap in r²SCAN with a U missed measured ones by 0.5 eV on average, and was about as often too wide as too narrow.", "r²SCAN+U can choose the wrong magnetic order, or give one to a crystal that really has none."], "caution": "Some of these results are doubtful; see the notes after them.", "structure": {"cell": {"a": 7.398, "b": 6.215, "c": 9.906, "beta": 102.83}, "sites": [["Mg", "2e", 0.2531, 0.25, 0.8244], ["Mn", "2a", 0, 0, 0], ["Mn", "2e", 0.2955, 0.25, 0.2627], ["Mn", "2e", 0.7694, 0.25, 0.3874], ["P", "2e", 0.2331, 0.25, 0.5249], ["P", "2e", 0.6568, 0.25, 0.0717], ["P", "2e", 0.785, 0.25, 0.7189], ["O", "2e", 0.0689, 0.25, 0.4005], ["O", "2e", 0.1174, 0.25, 0.0929], ["O", "2e", 0.4053, 0.25, 0.4613], ["O", "2e", 0.4976, 0.25, -0.0493], ["O", "2e", 0.5932, 0.25, 0.2115], ["O", "2e", 0.8404, 0.25, 0.5799], ["O", "2e", 0.9695, 0.25, 0.8311], ["O", "4f", 0.2161, 0.5494, 0.9222], ["O", "4f", 0.2367, 0.0611, 0.6297], ["O", "4f", 0.3255, 0.5518, 0.2586]], "relaxed_in": "r²SCAN+U (U = 1.7 eV on Mn)", "starting_structure": "a calculated one from the Materials Project"}, "values": {"gap_slope_with_pressure_meV_per_GPa": null, "gap_slope_with_log_volume_eV": null, "least_direct_gap_slope_with_log_volume_eV": null, "log_moment_slope_with_log_volume": 0.15, "hydrostatic_bulk_modulus_GPa": 88.5}, "ground_state": {"method": "r²SCAN+U", "program": "dft", "energy_above_hull_meV_per_atom": 20, "band_gap_eV": 1.38, "magnetic_order": "antiferromagnetic"}, "notes_on_the_results": {"notes": ["With 2% less and more volume (steps of 0.02 in ln V), and the shape and atoms relaxed, in the same magnetic order, the pressure changes by +2.03 and −1.51 GPa, which is a bulk modulus of 88.5 GPa. Each 1% of volume changes a by 0.72%, b by 0.11% and c by 0.25%, and the angles too.", "The r²SCAN+U gap changes by −31 meV when squeezed and by +16 meV when stretched. Those make no single slope. The squeezed side alone gives a dE/d ln V of 1.56 eV and the stretched side 0.80, and neither counts as a result.", "The least direct gap changes by −4 meV when squeezed and by +18 meV when stretched. Those make no single slope. The squeezed side alone gives a dE/d ln V of 0.20 eV and the stretched side 0.91, and neither counts as a result.", "The integral of the spin density's size, which is 0.62 μB per atom, changes by −0.31% when squeezed and by +0.29% when stretched, so d ln m/d ln V is 0.15.", "The remaining notes are on the crystal's structure and ground state.", "The crystal's relaxation moved far from the starting structure."]}, "run_times": {"this_property": ["r²SCAN+U relaxation in a fixed cell, 9 runs (80 atoms, 50 k-points, spin-polarised): from 88 s (4 steps) to 5.2 min (7 steps) on 16 vCPUs, summing to 29 min.", "r²SCAN+U single point with band energies, 3 runs (80 atoms, 50 k-points, spin-polarised): from 2.0 min (bands at 40 k-points) to 2.6 min (bands at 41 k-points) on 16 vCPUs (Intel Xeon), summing to 6.8 min.", "Together these used 9.5 vCPU-hours."]}}